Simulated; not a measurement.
{"formula": "Ag2CoF6", "space_group": "P4_2/mnm", "property": "magnetic moments under pressure", "method": {"name": "r²SCAN+U (U = 2.3 eV on Co), from cells of slightly less and more volume with the shape and atoms relaxed, at 0 K", "program": "dft", "known_error": "In our tests of r²SCAN on three strongly magnetic metals, the net moment's fall with pressure was within 12% of the measured one in two of them, but three times too small in YFe₂, and in 29 crystals whose d ln m/d ln V was 1 or more, another meta-GGA found no magnetic order in half, and typically differed by a factor of two in the rest."}, "notes": ["The remaining notes are on the crystal's structure and ground state.", "r²SCAN+U can choose the wrong magnetic order, or give one to a crystal that really has none."], "caution": "Some of these results are doubtful; see the notes after them.", "values": {"log_moment_slope_with_log_volume": 0.11, "hydrostatic_bulk_modulus_GPa": 85.8}, "structure": {"cell": {"a": 4.931, "c": 10.278}, "sites": [["Ag", "4e", 0, 0, 0.3369], ["Co", "2a", 0, 0, 0], ["F", "4f", 0.2638, 0.2638, 0], ["F", "8j", 0.3114, 0.3114, 0.3574]], "relaxed_in": "r²SCAN+U (U = 2.3 eV on Co)", "starting_structure": "a guess, made by putting other elements into another crystal's structure, and relaxing or resizing it with learned potentials"}, "ground_state": {"method": "r²SCAN+U", "program": "dft", "energy_above_hull_meV_per_atom": 24, "magnetic_order": "ferrimagnetic", "kind_of_order_is_decided_in_this_method": false}, "notes_on_the_results": {"notes": ["With 2% less and more volume (steps of 0.02 in ln V), and the shape and atoms relaxed, in the same magnetic order, the pressure changes by +1.80 and −1.63 GPa, which is a bulk modulus of 85.8 GPa. Each 1% of volume changes a by 0.42% and c by 0.16%.", "The integral of the spin density's size, which is 0.50 μB per atom, changes by −0.23% when squeezed and by +0.20% when stretched, so d ln m/d ln V is 0.11. The net moment doesn't change.", "Its elastic constants didn't settle whether the structure is mechanically stable, and these results are for it with its symmetry kept.", "The remaining notes are on the crystal's structure and ground state.", "Learned potentials relaxed some other structures of this formula and put them higher, and DFT didn't calculate them, so one may still be lower.", "The magnetic order is undecided, since the lowest states are too close to rank with confidence.", "The crystal comes out as a metal with its U, which suits insulators: a U favours moments, and an order of charges or orbitals that would open a gap can be missed."]}, "run_times": {"this_property": ["r²SCAN+U relaxation in a fixed cell, 5 runs (18 atoms, 384 k-points, spin-polarised): from 18 s (1 step) to 41 s (4 steps) on 16 vCPUs (AMD EPYC), summing to 2.3 min."]}}